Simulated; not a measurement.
{"formula": "ZrAgAu2", "space_group": "Pmmn", "property": "Mössbauer parameters", "of": {"nucleus": "197Au"}, "method": {"name": "r²SCAN", "program": "dft", "known_error": "Those of linear gold(I) were 11 to 38% too small, and those of square-planar gold(III) up to 1.9 mm/s off, most of all where the measured one is near zero."}, "notes": ["Spin–orbit coupling is left out, which can move the gradients at and beside Au. In our tests it moved some heavy elements' by next to nothing, and Bi's in Bi₂Se₃ by over half.", "The line was fitted to shifts from −1.47 to +2.45 mm/s, so one outside that range may be further off."], "values": {"sites": {"Au": {"isomer_shift_mm_per_s": null, "quadrupole_splitting_mm_per_s": 0.75, "Vzz_1e21_V_per_m2": 7.0, "asymmetry": 0.3, "Vzz_axis": "at 39° to its shortest bond (to Ag)"}}}, "structure": {"origin_choice": 2, "cell": {"a": 4.808, "b": 6.3, "c": 4.829}, "sites": [["Zr", "2a", 0.25, 0.25, 0.182], ["Ag", "2b", 0.25, 0.75, 0.1877], ["Au", "4e", 0.25, 0.5049, 0.6856]], "relaxed_in": "r²SCAN", "starting_structure": "a calculated one from the Alexandria database"}, "ground_state": {"method": "r²SCAN", "program": "dft", "energy_above_hull_meV_per_atom": 37, "magnetic_order": "none"}, "notes_on_the_results": {"notes": ["The parameters are for atoms at rest. Velocities are for the γ ray of 77.3 keV. The splitting has the sign of eQVzz, for the ground level's tabulated quadrupole moment Q of +547 mb (Stone, IAEA, INDC(NDS)-0833, 2021).", "At Au the isomer shift comes out as +4.36 mm/s.", "By Löwdin's projections in the DFT code, Au's d orbitals hold 9.61 electrons, and dxy + dx²−y² − (dxz + dyz)/2 − dz² is −0.03, with z along the axis of Vzz. These counts move charge from anions to cations, so they compare only between sites with like neighbours, and to about 0.03 electron. A positive imbalance makes Vzz more positive, but uneven p orbitals, which aren't counted, often outweigh it.", "The isomer shift is against a source in Pt, from the density at the nucleus by a straight line that is fitted to the measured shifts of 12 sites. It misses those by nearly a fifth of their range, so the shift isn't given as a value."]}, "run_times": {"this_property": ["r²SCAN single point with electric field gradients (8 atoms, 2,592 k-points): 86 s on 4 vCPUs (Intel Xeon).", "r²SCAN single point with electric field gradients on a coarser k-mesh as a check (8 atoms, 1,260 k-points): 88 s on 4 vCPUs (Intel Xeon).", "r²SCAN single point (8 atoms, 560 k-points): 40 s on 4 vCPUs (AMD EPYC).", "Together these used 14 vCPU-minutes."]}}